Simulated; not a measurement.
{"formula": "AgGaCr4Se8", "space_group": "F-43m", "property": "dielectric response", "method": {"name": "PBEsol+U (U = 2.8 eV on Cr) perturbation theory, at 0 K", "program": "dft", "known_error": "In our tests of PBEsol on magnetic insulators, nearly all with a U, the electronic permittivity was typically 17% above the measured one (17 crystals, whose mean errors ran from 5 to 40%), and the static one typically 15% off, mostly too high, and at worst by about 43% (19, many measured at room temperature)."}, "notes": ["The remaining notes are on the crystal's structure and ground state.", "r²SCAN can choose the wrong magnetic order, or give one to a crystal that really has none."], "caution": "The crystal's structure or ground state is in some doubt; see the notes after the results.", "values": {"static_permittivity": null, "electronic_permittivity": null, "ionic_permittivity": null, "refractive_index": null, "principal_refractive_indices": null, "birefringence": null, "reflectance_below_the_gap": null, "electronic_polarisability_Å3_per_formula_unit": null, "static_permittivity_tensor": null, "electronic_permittivity_tensor": null, "born_charges_e": null, "infrared_active_frequencies_cm-1": null, "permittivity_that_each_adds": null, "other_optical_frequencies_cm-1": null, "highest_polar_longitudinal_frequency_cm-1": null}, "structure": {"cell": {"a": 10.648}, "sites": [["Ag", "4a", 0, 0, 0], ["Ga", "4c", 0.25, 0.25, 0.25], ["Cr", "16e", 0.6287, 0.6287, 0.6287], ["Se", "16e", 0.3838, 0.3838, 0.3838], ["Se", "16e", 0.8616, 0.8616, 0.8616]], "relaxed_in": "r²SCAN", "starting_structure": "a guess, made by putting other elements into another crystal's structure, and relaxing or resizing it with learned potentials"}, "ground_state": {"method": "r²SCAN", "program": "dft", "energy_above_hull_meV_per_atom": 0, "magnetic_order": "ferromagnetic"}, "notes_on_the_results": {"notes": ["No permittivity is given. In r²SCAN the gap is under 0.3 eV, so the crystal was relaxed again in PBEsol+U, with a U of 2.8 eV on Cr. These results are for that crystal, and the structure that is given is the one from which it began. The new cell is 1.3% smaller. In PBEsol+U the crystal has no gap, so it screens a steady field completely.", "The remaining notes are on the crystal's structure and ground state.", "The gap depends on the magnetic order: on the k-points of the final runs in r²SCAN, an order with opposed spins at +1.1 meV per Cr has a gap about 0.6 eV wider than the given order's.", "Calculated moments can open a gap as narrow as this crystal's in one that is really a metal, as r²SCAN's do in TaSe₂, though a real gap may also be wider."]}, "run_times": {"this_property": ["r²SCAN+U single point, 14 runs (14 atoms, spin-polarised): from 13 s (16 k-points, light settings) to 38 s (3×3×3 k-mesh) on 4 vCPUs (AMD EPYC), summing to 5.6 min.", "r²SCAN+U search for the lowest filling of the orbitals, 2 runs (14 atoms, 2×2×2 k-mesh, spin-polarised, light settings): 12 to 15 s each on 4 vCPUs (AMD EPYC).", "r²SCAN+U relaxation (14 atoms, 4×4×4 k-mesh, spin-polarised, 5 steps): 18 s on 16 vCPUs (AMD EPYC).", "PBEsol+U single point, 13 runs (14 atoms, spin-polarised): from 10 s (16 k-points, light settings) to 48 s (7×7×7 k-mesh) on 4 vCPUs (AMD EPYC), summing to 4.5 min.", "PBEsol+U search for the lowest filling of the orbitals, 2 runs (14 atoms, 2×2×2 k-mesh, spin-polarised, light settings): 8 to 9 s each on 4 vCPUs (AMD EPYC).", "PBEsol+U relaxation (14 atoms, 5×5×5 k-mesh, spin-polarised, 5 steps): 16 s on 16 vCPUs (AMD EPYC).", "PBEsol+U single point with band energies, 2 runs (14 atoms, 7×7×7 k-mesh, spin-polarised): 26 s (bands at 48 k-points) and 35 s (bands at 109 k-points) on 16 vCPUs (AMD EPYC).", "PBEsol+U single point with band energies, 2 runs (14 atoms, 7×7×7 k-mesh, spin-polarised): 49 s (bands at 9 k-points) and 50 s (bands at 12 k-points) on 4 vCPUs (AMD EPYC).", "Together these used 75 vCPU-minutes."]}}